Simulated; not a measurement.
{"formula": "GaSe", "space_group": "R3m", "property": "point defect", "of": {"defect": "Se vacancy", "site": ["Se", "3a", 0, 0, 0.4823]}, "method": {"name": "HSE06 supercell at one k-point, with the atoms relaxed from where r²SCAN+rVV10 left them after a search in PBEsol, and corrected for its size, with r²SCAN+rVV10's changes of energy in a larger supercell of 128 atoms", "program": "VASP 6.6.1, with our DFT code for the band gap and the permittivities, and pydefect 0.10.1 for the correction", "known_error": "Seven anion vacancies' levels were 0.5 eV from measured ones on average; those tests had no larger supercell and no relaxation in the hybrid."}, "notes": ["Only the nearest neighbours are listed, so longer bonds may be left out. An element's sites are numbered in the order in which the structure lists them.", "The remaining notes are on the crystal's structure and ground state.", "The gap in r²SCAN+rVV10 is typically 20 to 30% too narrow, by our tests."], "caution": "Some of these results are doubtful; see the notes after them.", "structure": {"cell": {"a": 3.755, "c": 24.09}, "sites": [["Ga", "3a", 0, 0, 0], ["Ga", "3a", 0, 0, 0.1009], ["Se", "3a", 0, 0, 0.2853], ["Se", "3a", 0, 0, 0.4823]], "relaxed_in": "r²SCAN+rVV10", "starting_structure": "a calculated one from the Materials Project"}, "values": {"host_band_gap_eV": 1.83, "stable_charges": [0, -1, -2], "further_charges_may_be_stable": true, "transition_levels": [{"charges": "0/-1", "above_valence_band_eV": 1.2, "below_conduction_band_eV": 0.63}, {"charges": "-1/-2", "above_valence_band_eV": 1.43, "below_conduction_band_eV": 0.4}], "capture_of_a_carrier": {"charge_before": -1, "captures": "hole", "zero_phonon_line_eV": 1.2, "relaxation_energy_eV": 0.43, "mean_phonon_energy_meV": 19, "huang_rhys_factor": 23.1, "classical_barrier_to_nonradiative_capture_eV": 0.34, "emission_peak_if_radiative_eV": 0.77, "emission_width_at_300_K_eV": 0.36}}, "ground_state": {"method": "r²SCAN+rVV10", "program": "our DFT code", "energy_above_hull_meV_per_atom": 0, "magnetic_order": "none"}, "notes_on_the_results": {"notes": ["Charges from +2 to −4 were calculated, in a supercell of 48 atoms whose images lie 11.2 Å apart. There, at one mean-value k-point, away from Γ, VASP relaxed 42 defect structures with PBEsol, and then, with r²SCAN+rVV10, the best at each charge that the defect held. A relaxation stops, often at its first step in the second functional, once it is predicted to gain under 4 meV more in the first or 8 meV in the second, and that gain is counted. One that runs out of steps may have up to 50 meV left. The size correction (after Kumagai and Oba) uses a static permittivity of 6.1 to 10.4 by axis. Each of two sites of Se had its own search through the charges. The numbers here are for the site Se2, on which the defect costs least in r²SCAN+rVV10, to within 0.1 eV, in mid-gap.", "VASP then relaxed the perfect cell and five of the defect's structures in HSE06, on the same lattice but without dispersion forces. The perfect cell's atoms moved by up to 0.02 Å, which gained 0.01 eV, and the defect's structures were given the same moves beforehand. The valence-band top is the perfect cell's highest level, moved by r²SCAN's step from its k-point to the true top. The gap of 1.83 eV is HSE06's by our DFT code on r²SCAN's structure, less the 0.01 eV by which relaxing narrowed it at the cell's k-point.", "With r²SCAN+rVV10, VASP also relaxed the states that are stable or nearly so in a larger supercell, of 128 atoms whose images lie 15.0 Å apart, and corrected them likewise. That changed their energies by −0.04 eV at 0, +0.04 eV at −1 and +0.22 eV at −2. HSE06 wasn't run in that cell, and its energies at those charges are given the same changes. A still larger cell might move a level by up to as much again, either way.", "Not every state passed its checks in the larger supercell: at a charge of −3, a carrier that was held in the first cell didn't stay localised there. So that cell gives no settled energy at a charge of −3. Any figure for that charge is only rough, and takes its change from the nearest states that passed, as +0.22 eV at −3.", "As the Fermi level rises through the gap, the defect's charge goes from 0 to −1, then −2. (0/−1) lies 1.20 eV above the valence-band top and 0.63 eV below the conduction-band bottom. (−1/−2) lies 1.43 eV above the valence-band top and 0.40 eV below the conduction-band bottom. No positive state was found to be stable in the gap.", "Counting from the valence-band top, the study from r²SCAN+rVV10's energies, in HSE06's gap of 1.84 eV on r²SCAN's structure, has (0/−1) at 1.06 eV; (−1/−2) at 1.35 eV.", "At a charge of 0, its 3 nearest Ga (at first 2.45 Å away) move about 0.25 Å inwards. At a charge of −1, with one unpaired electron and 40% of the atoms' spin on two Ga, its 3 nearest Ga (at first 2.45 Å away) move by 0.2 to 0.7 Å inwards. At a charge of −2, one Ga atom nearby moves 1.1 Å towards the site, and then has 3 Ga at 2.49 to 2.54 Å and 1 Se at 2.82 Å.", "The defect's own relaxation in HSE06 gained 0.01 eV at 0, 0.01 eV at −1, 0.03 eV at −2, 0.03 eV at −3 and 0.03 eV at −4.", "At a charge of −1 the defect can capture a hole from the valence-band top, which frees 1.20 eV. The atoms then move, by 6.1 amu^½ Å in mass-weighted distance, and give 0.43 eV to phonons, so the emission peaks at 0.77 eV. Of that relaxation, 0.05 eV is the correction for the cell's size, mostly for the ions' polarisation beyond it. The motion and its forces are only those within the cell. By the forces that set off that motion, the phonons' mean energy is 19 meV, and so the Huang–Rhys factor is 23. That makes the band 0.21 eV wide at half its height in the cold, and 0.36 eV at 300 K. The two states' parabolas cross 0.34 eV up, which is the classical barrier to capture without light. Any error in HSE06's gap passes into these energies. Stiff modes rule the phonons' mean energy, so the Huang–Rhys factor is a lower bound. In our one test, HSE06 put the emission of C in GaN 0.6 eV too low.", "The levels on the other site are only for information, and are from r²SCAN+rVV10's energies in the first supercell, counted from HSE06's valence-band top. On Se1 it costs as much in mid-gap, and has (0/−1) at 0.97 eV; (−1/−2) at 1.16 eV.", "The charge −1 is stable by only 0.11 eV, which is within this method's error, so it may not be stable at all."]}, "run_times": {"this_property": ["Our DFT code, r²SCAN single point, 2 runs (4 atoms): 5 s (100 k-points) and 12 s (400 k-points) on 4 vCPUs.", "Our DFT code, r²SCAN single point with band energies, 4 runs (4 atoms): from 7 s (100 k-points, bands at 25 k-points) to 11 s (100 k-points, bands at 80 k-points) on 4 vCPUs, summing to 36 s.", "Our DFT code, HSE06 single point with band energies (4 atoms, 196 k-points, bands at 2 k-points): 23 s on 16 vCPUs (AMD EPYC).", "Our DFT code, r²SCAN DFPT Γ-point phonons, permittivity and Born charges with their ground state (4 atoms, 256 k-points, 864-point k-mesh for the density and further k-points of its own for the field's response): 31 s on 16 vCPUs (AMD EPYC).", "pydefect, finite-size charge corrections, 50 runs: 2 to 3 s each on 4 vCPUs, summing to 1.8 min.", "Its runs, timed or not, include those on the perfect crystal, and the semilocal search for the defect's structures."]}}